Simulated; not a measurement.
{"formula": "Zr6CoSe2", "space_group": "P-62m", "property": "relaxed structure and formation energy", "method": {"name": "r²SCAN", "program": "dft", "known_error": "On compounds other than oxides and halides in our tests, it missed measured formation enthalpies by 0.06 eV per atom and volumes by 1.6% on average. Its competing phases and elements may have used one too. Put on one zero, their energies agreed within 0.13 meV per atom in nine of ten, but about one magnetic run in fifty ended in another state."}, "notes": ["A learned potential took the relaxation's first steps, and DFT finished it. No distortion of lower symmetry was looked for, except any that an order of spins or orbitals brings, so the crystal may be unstable against one.", "The hull is built from a list of measured and predicted phases of these elements, in the same method. Most of those were relaxed by a learned potential and then loosely by DFT, which in a few left the potential's cell as it was.", "In our tests the cohesive energies of 22 transition metals missed by 0.4 eV per atom on average, and a compound carries its elements' errors in proportion.", "The states at the Fermi level are averaged over about 0.1 eV.", "A label such as Zr1 counts that element's sites, in the structure's order."], "structure": {"cell": {"a": 7.499, "c": 3.573}, "sites": [["Zr", "3f", 0.4156, 0, 0], ["Zr", "3g", 0.7556, 0, 0.5], ["Co", "1a", 0, 0, 0], ["Se", "2d", "1/3", "2/3", 0.5]], "relaxed_in": "r²SCAN", "before_relaxation": {"source": "a calculated one from the Alexandria database", "space_group": "P-62m", "cell": {"a": 7.548, "c": 3.569}, "sites": [["Zr", "3f", 0.4142, 0, 0], ["Zr", "3g", 0.7541, 0, 0.5], ["Co", "1a", 0, 0, 0], ["Se", "2d", "1/3", "2/3", 0.5]]}}, "values": {"formation_energy_eV_per_atom": -0.768, "energy_above_hull_meV_per_atom": 12, "cohesive_energy_eV_per_atom": 5.65, "band_gap_eV": 0.0, "states_at_fermi_level_per_eV_per_atom": 0.54, "unenhanced_sommerfeld_coefficient_mJ_per_K2_per_mol_of_atoms": 1.27, "density_g_per_cm3": 7.29, "volume_Å3_per_atom": 19.34, "magnetic_order": "none", "dimensions_of_bonding": 3, "is_polar": false, "nearest_neighbours_Å": {"Zr–Co": 2.56, "Zr–Se": 2.88}, "neighbours": {"Zr1": "4 Se at 2.88 Å, 8 Zr (2 at 3.11, 4 at 3.25 and 2 at 3.57 Å) and 1 Co at 3.12 Å", "Zr2": "2 Co at 2.56 Å (89° apart), 2 Se at 2.89 Å and 10 Zr at 3.11 to 3.57 Å", "Co": "9 Zr (6 at 2.56 and 3 at 3.12 Å)", "Se": "9 Zr (6 at 2.88 and 3 at 2.89 Å)"}, "shortest_distances_of_other_pairs_Å": {"Co–Co": 3.57}, "lowest_mixture_of_other_formulas": [{"formula": "Zr2Se", "space_group": "Pnnm", "share_of_atoms": 0.667, "formation_energy_eV_per_atom": -1.058, "structure_is_from": "the Materials Project"}, {"formula": "ZrCo", "space_group": "Pm-3m", "share_of_atoms": 0.222, "formation_energy_eV_per_atom": -0.318, "structure_is_from": "the Materials Project"}, {"formula": "Zr", "share_of_atoms": 0.111}], "energy_above_that_mixture_meV_per_atom": 8}, "notes_on_the_results": {"notes": ["Through its 4 Se, Zr1 shares edges with 8 Zr, and corners with 16 Zr (Zr–Se–Zr 69 to 142°). Through its 2 Se, Zr2 shares edges with 2 Zr, and corners with 12 Zr (Zr–Se–Zr 69 to 142°). That count leaves out Co.", "The formation energy is relative to ω-Zr (lower in r²SCAN than its usual form), ferromagnetic fcc Co (lower in r²SCAN than its usual form) and trigonal Se.", "The crystal lies 12 meV per atom above another structure of this formula, one built by analogy with a form of Zr₆FeSe₂, in space group Pnnm. That structure has a formation energy of −0.780 eV per atom and 20.1 Å³ per atom, and is listed with 36 atoms in its primitive cell. On its own mesh of k-points, that structure's gap is zero in r²SCAN.", "The relaxed crystal is itself among the listed phases, one built by analogy with a form of Zr₆CoTe₂.", "No lower state came from starting with parallel or opposed spins."]}, "run_times": {"relaxation_and_ground_state": ["The learned potential PET-OMat, first guess at the structure, which DFT may not use (9 atoms): 13 s on 4 vCPUs (AMD EPYC).", "r²SCAN single point, 8 runs: from 10 s (9 atoms, 360 k-points, light settings) to 80 s (18 atoms, 5×5×5 k-mesh, spin-polarised, light settings) on 4 vCPUs (AMD EPYC), summing to 4.2 min.", "r²SCAN single point, 2 runs (18 atoms, 180 k-points, spin-polarised, light settings): 40 to 44 s each on 16 vCPUs (AMD EPYC).", "r²SCAN relaxation (9 atoms, 275 k-points, 6 steps): 38 s on 4 vCPUs (AMD EPYC).", "r²SCAN relaxation (9 atoms, 686 k-points, 4 steps): 17 s on 16 vCPUs (AMD EPYC).", "r²SCAN single point with band energies (9 atoms, 297 k-points, bands at 132 k-points): 14 s on 16 vCPUs (AMD EPYC).", "Together these used 51 vCPU-minutes."]}}